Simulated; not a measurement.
{"formula": "AuGeP", "space_group": "C2", "property": "surface energy and band edges", "of": {"face": "(1 0 0)", "termination": "P, with Ge at 0.11 Å beneath it as cut"}, "method": {"name": "r²SCAN on a slab, with HSE06 for the band edges that are marked so", "program": "dft", "known_error": "In our tests on ten faces, ionisation energies were on average 0.4 eV off in HSE06 and 0.8 in r²SCAN, and up to 1.1 and 1.7 too low (MgO), and seven faces' affinities 0.3 and 0.4 eV off on average, and up to 0.9 and 1.2; the surface energy is untested."}, "notes": ["The band edges given are the crystal's own.", "Broken Ge–Ge and P–P bonds may be left dangling, and a face that rebonds can have a far lower energy and other band edges.", "The surface stress is rough: in our test on one face of a metal, it went from 0.8 to 1.9 N/m with the mesh and the thickness.", "The cut breaks 2.7 Ge–Ge (2.45 Å) and 2.7 P–P (2.22 Å) bonds per nm², for the two new faces together.", "The slab is bare and stoichiometric. A learned potential (PET-OMat) chose its cut and starting positions, from which r²SCAN relaxed it, with its middle held. A reconstruction may have been missed.", "The values leave out spin–orbit coupling."], "caution": "Some of these results are doubtful; see the notes after them.", "structure": {"cell": {"a": 7.347, "b": 6.091, "c": 6.162, "beta": 119.51}, "sites": [["Au", "4c", 0.2456, 0, 0.2577], ["Ge", "4c", 0.1901, 0.381, 0.0845], ["P", "4c", 0.1723, 0.1295, 0.579]], "relaxed_in": "r²SCAN", "starting_structure": "a guess, made by putting other elements into another crystal's structure, and relaxing or resizing it with learned potentials", "slab": {"atoms": 42, "thickness_A": 22.4, "surface_cell": {"a": 6.09, "b": 6.16, "gamma": 90.0}}}, "values": {"surface_energy_J_per_m2": 0.82, "ionisation_energy_eV": 5.11, "electron_affinity_eV": 4.67, "ionisation_energy_hse06_eV": 5.21, "electron_affinity_hse06_eV": 4.57, "work_function_eV": 5.06, "gap_at_face_eV": 0.0, "tensile_surface_stress_averaged_over_directions_N_per_m": 0.0, "outer_atoms_move_out_from_slab_middle_A": {"P": 0.06}}, "ground_state": {"method": "r²SCAN", "program": "dft", "energy_above_hull_meV_per_atom": 35, "magnetic_order": "none"}, "notes_on_the_results": {"notes": ["The face has states of its own at the Fermi level. Moments or a larger reconstruction could open a gap and lower the energy.", "HSE06 was run on a mesh that is coarse for a slab with no gap, so its band edges are less sure.", "The final run, on a finer mesh than the relaxation's, leaves forces of up to 0.08 eV/Å, so the moves are rough.", "The remaining notes are on the crystal's structure and ground state.", "The crystal lies 35 meV per atom above another structure of this formula, one from our own calculations in space group Cc.", "In r²SCAN, a gap as narrow as this crystal's is often half the real one, or less."]}, "run_times": {"this_property": ["The learned potential PET-OMat, first guess at the structure, which DFT may not use (6 atoms): 12 s on 4 vCPUs (AMD EPYC).", "The learned potential PET-OMat, screening and relaxations of candidate slabs, 3 runs (at most 128 atoms): from 32 s (1 face) to 3.6 min (13 faces) on 16 vCPUs (AMD EPYC), summing to 5.4 min.", "r²SCAN relaxation in a fixed cell, 8 runs (cell with vacuum): from 16 s (18 atoms, 25 k-points, 7 steps) to 97 s (36 atoms, 48 k-points, 6 steps) on 16 vCPUs (AMD EPYC), summing to 6.2 min.", "r²SCAN single point, 13 runs: from 18 s (24 atoms, 20 k-points, cell with vacuum) to 1.7 min (36 atoms, 108 k-points, cell with vacuum) on 16 vCPUs (AMD EPYC), summing to 11 min.", "r²SCAN single point, 4 runs: from 18 s (18 atoms, 25 k-points, cell with vacuum) to 35 s (30 atoms, 9 k-points, cell with vacuum) on 4 vCPUs, summing to 98 s.", "r²SCAN single point with band energies (42 atoms, 25 k-points, bands at 16 k-points, cell with vacuum): 51 s on 16 vCPUs (AMD EPYC).", "r²SCAN single point with band energies, 2 runs (6 atoms, bands at 1 k-point): 10 s (147 k-points) and 13 s (180 k-points) on 4 vCPUs (Intel Xeon).", "HSE06 single point with band energies (6 atoms, 147 k-points, bands at 9 k-points): 23 s on 16 vCPUs (AMD EPYC).", "HSE06 single point, 3 runs (cell with vacuum): from 52 s (18 atoms, 25 k-points) to 1.7 min (24 atoms, 20 k-points) on 16 vCPUs (AMD EPYC), summing to 3.7 min.", "Together these used 7.4 vCPU-hours.", "These runs were for 4 cuts of its faces together."]}}